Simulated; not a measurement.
{"formula": "Cu2CdGeTeS3", "space_group": "Cm", "property": "Seebeck coefficient against doping and temperature", "of": {"carriers": "electrons"}, "method": {"name": "Boltzmann equation at a constant relaxation time, on r²SCAN's bands with spin–orbit coupling", "program": "The DFT code and BoltzTraP2 26.3.1", "known_error": "In our tests on 18 doped crystals with gaps under 1 eV in r²SCAN, it missed 76 measured coefficients by 24 μV/K in the median, and nine in ten by under 100."}, "notes": ["BoltzTraP2 interpolated the bands from 558 k-points that symmetry leaves distinct, and misses further points near the edges by about 1 meV.", "The undoped values hang on the gap, and the coefficient above all on the assumption that electrons and holes have the same relaxation time. At 300 K they hold only for a perfect crystal, since a real one's defects can outnumber so few carriers. At 300 K the coefficient can be tens of μV/K off, since the sums count no state over 18 kT from the Fermi level.", "Each mass is that of one parabolic band with as many electrons and the same conductivity or Seebeck coefficient. Those are of the electrons alone, and count the undoped crystal's own among them.", "The values without an axis are for grains of all orientations side by side. In so low a symmetry the axes are the conductivity's principal ones, which are found anew at each doping and temperature.", "While one sign of carrier conducts, the coefficient depends on how the relaxation time changes with energy, and not on its length. The second set of values has scattering in proportion to the density of states, which in doped crystals missed measurements by more, nearly always falling short, and sometimes had the wrong sign.", "Doping only moves the Fermi level in the static crystal's bands, which is crude at 10²¹ per cm³. Phonon drag and polarons are left out, and whether the crystal can be so doped or so heated isn't calculated.", "The remaining notes are on the crystal's structure and ground state.", "r²SCAN puts Cu's and Ag's filled d levels too high, so such a compound's gap is typically 0.6 to 1.1 eV too narrow, and can close."], "caution": "Some of these results are doubtful; see the notes after them.", "values": {"net_doping_per_cm3": [1e+18, 1e+19, 1e+20, 1e+21], "seebeck_coefficient_microvolt_per_K": {"300 K": [-229, -84, -48, null], "600 K": [-322, -165, -92, null], "900 K": [-219, -231, -135, null]}, "seebeck_coefficient_with_scattering_by_density_of_states_microvolt_per_K": {"300 K": [-173, -38, 9, null], "600 K": [-254, -84, 17, null], "900 K": [-228, -130, 0, null]}, "seebeck_coefficient_by_axis_microvolt_per_K": {"best conducting": {"300 K": [-227, -83, -54, null], "600 K": [-323, -161, -102, null], "900 K": [-142, -227, -149, null]}, "second": {"300 K": [-230, -85, -44, null], "600 K": [-318, -171, -84, null], "900 K": [-254, -236, -124, null]}, "third": {"300 K": [-229, -83, -45, null], "600 K": [-326, -162, -88, null], "900 K": [-277, -232, -132, null]}}, "conductivity_over_relaxation_time_1e18_per_ohm_m_s": {"300 K": [0.2, 1.7, 9.6, null], "600 K": [0.18, 1.5, 9.1, null], "900 K": [0.43, 1.3, 8.2, null]}, "conductivity_over_relaxation_time_by_axis_1e18_per_ohm_m_s": {"best conducting": {"300 K": [0.23, 1.9, 10, null], "600 K": [0.2, 1.7, 10, null], "900 K": [0.48, 1.4, 9.1, null]}, "second": {"300 K": [0.19, 1.6, 10, null], "600 K": [0.17, 1.5, 9.7, null], "900 K": [0.46, 1.3, 8.6, null]}, "third": {"300 K": [0.18, 1.5, 8.0, null], "600 K": [0.15, 1.3, 7.6, null], "900 K": [0.35, 1.1, 6.8, null]}}, "undoped_seebeck_coefficient_microvolt_per_K": {"300 K": -550, "600 K": -275, "900 K": -186}, "undoped_seebeck_coefficient_with_scattering_by_density_of_states_microvolt_per_K": {"300 K": -810, "600 K": -386, "900 K": -243}, "undoped_seebeck_coefficient_by_axis_microvolt_per_K": {"best conducting": {"300 K": -256, "600 K": -125, "900 K": -83}, "second": {"300 K": -677, "600 K": -342, "900 K": -237}, "third": {"300 K": -805, "600 K": -397, "900 K": -268}}, "undoped_conductivity_over_relaxation_time_1e18_per_ohm_m_s": {"300 K": 0.00011, "600 K": 0.041, "900 K": 0.37}, "undoped_conductivity_over_relaxation_time_by_axis_1e18_per_ohm_m_s": {"best conducting": {"300 K": 0.00013, "600 K": 0.046, "900 K": 0.43}, "second": {"300 K": 0.00012, "600 K": 0.044, "900 K": 0.39}, "third": {"300 K": 8.7e-05, "600 K": 0.033, "900 K": 0.29}}, "undoped_carriers_of_each_sign_per_cm3": {"300 K": 460000000000000.0, "600 K": 2.1e+17, "900 K": 2.4e+18}, "fermi_level_above_the_conduction_band_bottom_eV": {"300 K": [0.0, 0.12, 0.34, null], "600 K": [-0.06, 0.08, 0.32, null], "900 K": [-0.08, 0.03, 0.28, null]}, "conductivity_mass_in_electron_masses": {"300 K": [0.14, 0.17, 0.29, null], "600 K": [0.17, 0.19, 0.31, null], "900 K": [0.22, 0.23, 0.34, null]}, "seebeck_mass_in_electron_masses": {"300 K": [0.12, 0.14, 0.35, null], "600 K": [0.14, 0.16, 0.35, null], "900 K": [0.2, 0.22, 0.38, null]}, "highest_power_factor_over_relaxation_time_1e10_W_per_m_K2_s": {"300 K": 2.8, "600 K": 10, "900 K": 20}, "doping_at_that_power_factor_per_cm3": {"300 K": 3e+20, "600 K": 4e+20, "900 K": 5e+20}, "seebeck_coefficient_at_that_power_factor_microvolt_per_K": {"300 K": -35, "600 K": -65, "900 K": -90}, "with_a_coefficient_of_at_least_100_microvolt_per_K": {"highest_power_factor_over_relaxation_time_1e10_W_per_m_K2_s": {"300 K": 1.3, "600 K": 6.5, "900 K": 19}, "doping_at_that_power_factor_per_cm3": {"300 K": 4e+18, "600 K": 6e+19, "900 K": 3e+20}, "seebeck_coefficient_at_that_power_factor_microvolt_per_K": {"300 K": -131, "600 K": -100, "900 K": -101}}, "gap_of_these_bands_eV": 0.49}, "structure": {"cell": {"a": 8.033, "b": 7.992, "c": 6.672, "beta": 125.58}, "sites": [["Cu", "4b", 0, 0.2234, 0], ["Cd", "2a", 0.4881, 0, 0.4547], ["Ge", "2a", 0.9656, 0, 0.4669], ["Te", "2a", 0.3575, 0, 0.7596], ["S", "2a", 0.8784, 0, 0.7346], ["S", "4b", 0.3474, 0.2754, 0.2073]], "relaxed_in": "r²SCAN", "starting_structure": "a calculated one from the Open Quantum Materials Database"}, "ground_state": {"method": "r²SCAN", "program": "dft", "energy_above_hull_meV_per_atom": 41, "magnetic_order": "none"}, "notes_on_the_results": {"notes": ["The undoped crystal's own electrons and holes change the coefficient by 10 μV/K or more up to 10¹⁸ per cm³ at 600 K and up to 10¹⁹ at 900 K, and the second set's often at heavier doping and lower temperature too. Those values hang on the gap, and on giving electrons and holes the same relaxation time. r²SCAN usually makes a gap too narrow. HSE06 gives these bands a gap of 1.17 eV.", "The bands have a gap of 0.49 eV, against a gap of 0.50 eV without spin–orbit coupling.", "Within 0.3 eV of their bottom, the conduction bands have minima at Γ (one valley) and at the zone-boundary point k = (0, 1, 0) (one valley, 0.27 eV higher). Here k is in the reciprocal axes of the conventional cell. Valleys with a barrier of under 15 meV between them count as one.", "A null Seebeck coefficient at one doping is where the Fermi level would lie over 0.5 eV beyond the gap, which wasn't calculated.", "The highest power factor is sought among the dopings of 10¹⁷ to 10²¹ per cm³ that give the coefficient the carriers' own sign, and leave the Fermi level within 0.5 eV of the gap. At 300 and 600 K it is still rising at one of those limits. At 300, 600 and 900 K its coefficient is under 100 μV/K in size, so the carriers' own conduction of heat would leave a poor thermoelectric."]}, "run_times": {"this_property": ["r²SCAN+SOC single point with band energies, 4 runs (8 atoms, 5×5×5 k-mesh): from 30 s (bands at 72 k-points) to 86 s (bands at 250 k-points) on 16 vCPUs (AMD EPYC), summing to 3.8 min.", "BoltzTraP2, band interpolation and Boltzmann transport (8 atoms, 10 bands, 558 irreducible k-points): 46 s on 4 vCPUs (AMD EPYC).", "BoltzTraP2, band interpolation and search for valleys (8 atoms, 10 bands, 558 irreducible k-points): 39 s on 4 vCPUs (AMD EPYC).", "Together these used 66 vCPU-minutes."]}}